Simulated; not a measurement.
{"formula": "MgTiIr2", "space_group": "P4/mmm", "property": "Mössbauer parameters", "of": {"nucleus": "193Ir"}, "method": {"name": "r²SCAN", "program": "dft", "known_error": "These runs use's own PAW data, which differ from the ground state's."}, "notes": ["Spin–orbit coupling is left out, which can move the gradients at and beside Ir. In our tests it moved some heavy elements' by next to nothing, and Bi's in Bi₂Se₃ by over half."], "values": {"sites": {"Ir": {"isomer_shift_mm_per_s": 0.62, "quadrupole_splitting_mm_per_s": -1.0, "Vzz_1e21_V_per_m2": -6.47, "asymmetry": 0, "Vzz_axis": "along c (towards a neighbouring Ir)"}}}, "structure": {"cell": {"a": 3.097, "c": 6.159}, "sites": [["Mg", "1a", 0, 0, 0], ["Ti", "1b", 0, 0, 0.5], ["Ir", "2h", 0.5, 0.5, 0.262]], "relaxed_in": "r²SCAN", "starting_structure": "a calculated one from the Open Quantum Materials Database"}, "ground_state": {"method": "r²SCAN", "program": "dft", "energy_above_hull_meV_per_atom": 11, "magnetic_order": "none"}, "notes_on_the_results": {"notes": ["The parameters are for atoms at rest. Velocities are for the γ ray of 73 keV. The splitting has the sign of eQVzz, for the ground level's tabulated quadrupole moment Q of +751 mb (Stone, IAEA, INDC(NDS)-0833, 2021).", "By Löwdin's projections in the DFT code, Ir's d orbitals hold 8.22 electrons, and dxy + dx²−y² − (dxz + dyz)/2 − dz² is −0.04, with z along the axis of Vzz. These counts move charge from anions to cations, so they compare only between sites with like neighbours, and to about 0.03 electron. A positive imbalance makes Vzz more positive, but uneven p orbitals, which aren't counted, often outweigh it.", "The isomer shift is against Ir metal, from the density at the nucleus by a straight line that is fitted to the measured shifts of 7 sites. So few sites make the known error itself unsure, and five of them are complex ions, which we calculated in salts of our own choice.", "The remaining notes are on the crystal's structure and ground state.", "The crystal lies 11 meV per atom above another structure of this formula, one from the Materials Project in space group Fm-3m."]}, "run_times": {"this_property": ["r²SCAN single point with electric field gradients (4 atoms, 16,848 k-points): 86 s on 4 vCPUs (Intel Xeon).", "r²SCAN single point with electric field gradients on a coarser k-mesh as a check (4 atoms, 6,498 k-points): 56 s on 4 vCPUs (Intel Xeon).", "r²SCAN single point (4 atoms, 3,584 k-points): 17 s on 4 vCPUs (AMD EPYC).", "Together these used 11 vCPU-minutes."]}}